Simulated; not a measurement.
{"formula": "ScIr2Si4", "space_group": "Pnma", "property": "relaxed structure and formation energy", "method": {"name": "r²SCAN", "program": "dft", "known_error": "On alloys and other crystals with few anions or none in our tests, it missed measured formation enthalpies by 0.05 eV per atom and volumes by 1.5% on average. Its competing phases and elements may have used any of our builds. Put on one zero, their energies agreed within 0.13 meV per atom in nine of ten, but about one magnetic run in fifty ended in another state."}, "notes": ["A learned potential took the relaxation's first steps, and DFT finished it. No distortion of lower symmetry was looked for, except any that an order of spins or orbitals brings, so the crystal may be unstable against one.", "The values with spin–orbit coupling rest on a further run, with no atom moved. All the others leave it out.", "The hull is built from a list of measured and predicted phases of these elements, in the same method. Most of those were relaxed by a learned potential and then loosely by DFT, which in a few left the potential's cell as it was.", "In our tests the cohesive energies of 22 transition metals missed by 0.4 eV per atom on average, and a compound carries its elements' errors in proportion.", "The states at the Fermi level are averaged over about 0.1 eV.", "A label such as Ir1 counts that element's sites, in the structure's order.", "The formation energy is relative to hcp Sc (ferromagnetic in r²SCAN, unlike the real metal; the moments lower that metal by about 40 meV per Sc atom), fcc Ir and diamond Si.", "Our list of phases has no other structure of this formula, so none was compared."], "structure": {"cell": {"a": 16.116, "b": 3.997, "c": 6.508}, "sites": [["Sc", "4c", 0.141, 0.25, 0.004], ["Ir", "4c", 0.2145, 0.25, 0.5377], ["Ir", "4c", 0.4669, 0.25, 0.7498], ["Si", "4c", 0.065, 0.25, 0.4632], ["Si", "4c", 0.3063, 0.25, 0.2429], ["Si", "4c", 0.3187, 0.25, 0.8231], ["Si", "4c", 0.4635, 0.25, 0.3732]], "relaxed_in": "r²SCAN", "before_relaxation": {"source": "a calculated one from the Alexandria database", "space_group": "Pnma", "cell": {"a": 16.204, "b": 4.05, "c": 6.477}, "sites": [["Sc", "4c", 0.1414, 0.25, 0.0031], ["Ir", "4c", 0.2145, 0.25, 0.5324], ["Ir", "4c", 0.4666, 0.25, 0.7494], ["Si", "4c", 0.0651, 0.25, 0.4629], ["Si", "4c", 0.3087, 0.25, 0.2374], ["Si", "4c", 0.3181, 0.25, 0.8184], ["Si", "4c", 0.4628, 0.25, 0.3695]]}}, "values": {"formation_energy_eV_per_atom": -0.789, "energy_above_hull_meV_per_atom": 37, "cohesive_energy_eV_per_atom": 6.07, "band_gap_eV": 0.0, "states_at_fermi_level_per_eV_per_atom": 0.2, "unenhanced_sommerfeld_coefficient_mJ_per_K2_per_mol_of_atoms": 0.48, "density_g_per_cm3": 8.58, "volume_Å3_per_atom": 14.97, "magnetic_order": "none", "formation_energy_with_spin_orbit_eV_per_atom": -0.785, "band_gap_with_spin_orbit_eV": 0.0, "states_at_fermi_level_with_spin_orbit_per_eV_per_atom": 0.2, "dimensions_of_bonding": 3, "is_polar": false, "nearest_neighbours_Å": {"Ir–Si": 2.42, "Sc–Si": 2.75}, "neighbours": {"Sc": "10 Si at 2.75 to 3.23 Å and 6 Ir (2 at 3.08, 2 at 3.09 and 2 at 3.26 Å)", "Ir1 and Ir2": "7 Si at 2.42 to 2.50 Å and 3 Sc at 3.08 to 3.26 Å", "Si1": "4 Ir (1 at 2.45, 1 at 2.46 and 2 at 2.49 Å), 5 Si (1 at 2.73, 2 at 2.89 and 2 at 2.94 Å) and 1 Sc at 3.23 Å", "Si2 and Si4": "3 Ir at 2.42 to 2.45 Å, 4 Si at 2.67 to 2.89 Å and 3 Sc at 2.75 to 3.08 Å", "Si3": "4 Ir (1 at 2.44 and 3 at 2.50 Å), 5 Si (1 at 2.74 and 4 at 2.89 Å) and 3 Sc (2 at 2.95 and 1 at 3.10 Å)"}, "shortest_distances_of_other_pairs_Å": {"Ir–Ir": 3.96, "Sc–Sc": 4.0}, "lowest_mixture_of_other_formulas": [{"formula": "ScIr3Si7", "space_group": "R-3c", "share_of_atoms": 0.786, "formation_energy_eV_per_atom": -0.715, "structure_is_from": "the Materials Project"}, {"formula": "ScIrSi", "space_group": "Pnma", "share_of_atoms": 0.214, "formation_energy_eV_per_atom": -1.234, "structure_is_from": "the Materials Project"}], "energy_above_that_mixture_meV_per_atom": 37}, "notes_on_the_results": {"notes": ["No lower state came from starting with parallel or opposed spins."]}, "run_times": {"relaxation_and_ground_state": ["The learned potential PET-MAD, first guess at the structure, which DFT may not use (28 atoms): 15 s on 4 vCPUs (AMD EPYC).", "r²SCAN single point (28 atoms, 24 k-points, spin-polarised): 36 s on 4 vCPUs (Intel Xeon).", "r²SCAN single point, 12 runs: from 12 s (28 atoms, 84 k-points, spin-polarised, light settings) to 1.9 min (56 atoms, 48 k-points, spin-polarised, light settings) on 16 vCPUs (Intel Xeon), summing to 7.1 min.", "r²SCAN relaxation (28 atoms, 100 k-points, 7 steps): 42 s on 16 vCPUs (Intel Xeon).", "r²SCAN single point with band energies (28 atoms, 112 k-points, bands at 134 k-points): 20 s on 16 vCPUs (AMD EPYC).", "r²SCAN single point with density of states (28 atoms, 64 k-points, 512-point k-mesh for the density of states): 45 s on 16 vCPUs (Intel Xeon).", "r²SCAN+SOC single point with density of states (28 atoms, 64 k-points, 512-point k-mesh for the density of states): 2.5 min on 16 vCPUs (Intel Xeon).", "Together these used 3.1 vCPU-hours."]}}